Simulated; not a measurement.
{"formula": "Ba8RhAu2Zn", "space_group": "P2/m", "property": "magnetic ground state among collinear orders", "method": {"name": "r²SCAN", "program": "dft", "known_error": "On metals with no moment on V to Ni or in an f shell in our tests, it told rightly whether a magnet has a net moment or is an antiferromagnet in 4 of 7, gave moments to 7 of 18 that have no magnetic order, and made weak magnets' moments several times too large. Its competing phases and elements may have used any of our builds. Put on one zero, their energies agreed within 0.13 meV per atom in nine of ten, but about one magnetic run in fifty ended in another state."}, "notes": ["The moments are spins alone, and a site's is that within a sphere whose radius is about 0.4 of its atom's shortest bond.", "The values with spin–orbit coupling rest on a further run, with no atom moved and the spins started along c. All the others leave it out."], "caution": "Some of these results are doubtful; see the notes after them.", "values": {"magnetic_order": "antiferromagnetic", "kind_of_order_is_decided_in_this_method": true, "net_moment_μB_per_formula_unit": 0.0, "site_moments_μB": {"Zn": [0.17, -0.17]}, "with_spin_orbit": {"sizes_of_spin_moments_μB": {"Zn": 0.19}}, "without_it_on_the_same_k_points": {"sizes_of_spin_moments_μB": {"Zn": 0.18}}, "list_of_orders": [{"order": "the ground state's order (spins opposed in all of the Zn–Zn pairs at 7.64 Å, none at 7.73 Å and none at 9.74 Å)", "energy_meV_per_magnetic_atom": -5.0}, {"order": "spins opposed in none of the Zn–Zn pairs at 7.64 Å, all at 7.73 Å and none at 9.74 Å", "energy_meV_per_magnetic_atom": -2.4}, {"order": "parallel spins", "energy_meV_per_magnetic_atom": 0}, {"order": "spins opposed in none of the Zn–Zn pairs at 7.64 Å, none at 7.73 Å and all at 9.74 Å", "energy_meV_per_magnetic_atom": 0.0}]}, "structure": {"cell": {"a": 7.654, "b": 9.739, "c": 7.723, "beta": 90.78}, "sites": [["Ba", "2m", 0.2737, 0, 0.7027], ["Ba", "2n", 0.2931, 0.5, 0.6839], ["Ba", "4o", 0.2049, 0.2277, 0.1842], ["Rh", "1a", 0, 0, 0], ["Au", "2l", 0.5, 0.2453, 0.5], ["Zn", "1b", 0, 0.5, 0]], "relaxed_in": "r²SCAN", "starting_structure": "a calculated one from the Alexandria database"}, "ground_state": {"method": "r²SCAN", "program": "dft", "energy_above_hull_meV_per_atom": 44}, "notes_on_the_results": {"notes": ["By their coarse meshes of k-points, the list's energies can be several meV off.", "Spins are opposed in all of the Zn–Zn pairs at 7.65 Å and in none at 7.72 Å. The spins form alternating (100) layers, 7.7 Å apart. With its spins parallel, the net moment is 0.46 μB per formula unit, which counts the spin outside the spheres too. DFT often gives a metal weak moments that the real one lacks, so this one's may not be real.", "This is the lowest state found from nine collinear starts. The list's distances and energies, per Zn, are from rougher runs with fewer k-points, on the structure relaxed from parallel spins. With the two compared states relaxed and with the full k-points, this state lies 13.1 meV per Zn below parallel spins. The list leaves out further states, from +1.4 up."]}}